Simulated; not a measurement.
{"material": "WSeTe on PdS₂", "family": "stacked monolayers of transition-metal dichalcogenides", "design": {"first": "PdS2", "second": "WSeTe"}, "what": "The band offsets of one monolayer on another. The barrier for an electron is the second sheet's conduction edge less the first's, and for a hole the first's valence edge less the second's. Where a sheet's two faces are of different elements, the one named last faces the other sheet. A polar sheet's free structure may be given either way up. No sheet's stability was tested. Structures are Cartesian, in Å.", "method": "Each free sheet is relaxed in r²SCAN+rVV10 within its structure type, after a rough relaxation in PBEsol. Its band edges against the vacuum are HSE06's, with r²SCAN's shift by spin–orbit coupling. A slightly strained common cell, relaxed in r²SCAN+rVV10, adds the dipole that joining makes. It stands for a twisted or incommensurate stack, on which the spacing and binding depend. The sheets' mixing of states and screening of each other are left out, as are excitons, and an alloy is one ordered cell. All is in VASP, without spin polarisation.", "check_against_measurements": {"summary": "Five measured barriers for electrons, all between dichalcogenides of Mo, W or Pt, were missed by 0.07 eV on average, and the difference between two that share a sheet by 0.13 eV, against 0.29 for predicting no change. Three are differences of excitons' energies that neglect their binding, so are probably too small (Baranowski 2017, Catanzaro 2023, Zhao 2024), one is converted from a valence offset (Li 2021, with Goryca 2019's gaps), and the only one from tunnelling spectra was missed by 0.26 eV (Zhang 2025). No polar sheet, no sheet of Zr, Hf or Pd, and no gap or binding energy was checked.", "properties": {"barrier for electrons": {"bar": "missed, with only five measured junctions and four independent changes, where it asks for six of each (their error in a change was 0.13 eV, against 0.29 for predicting none)", "least_change_taken_as_resolved": "0.3 eV"}}, "failed": {"barrier for holes": "an error in a change of 1.12 eV, against a bar of 0.35 and 1.07 for predicting no change, mostly through three doubtful measurements among nine"}}, "first": {"name": "PdS2", "formula": "PdS2", "structure_type": "pentagons, like PdSe₂", "edges_against_the_facing_vacuum_eV": {"r2SCAN": {"valence": -5.717, "conduction": -4.298}, "HSE06": {"valence": -6.219, "conduction": -3.982}, "HSE06_with_spin_orbit_shift": {"valence": -6.212, "conduction": -3.998}}, "edges_in_this_cell's_zone": ["0.41 Å⁻¹ from Γ", "0.81 Å⁻¹ from Γ"], "gap_eV": 2.214, "least_direct_gap_eV": 2.674, "vacuum_rise_from_far_to_facing_side_eV": -0.0, "before_relaxing": {"symbols": ["Pd", "Pd", "S", "S", "S", "S"], "cell": [[5.4168, 0.0, 0.0], [0.0, 5.5388, 0.0], [0.0, 0.0, 15.3176]], "positions": [[0.0, 0.0, 7.6588], [2.7084, 2.7694, 7.6588], [2.112552, -0.636962, 7.0], [-2.112552, 0.636962, 8.3176], [0.595848, 2.132438, 7.0], [-0.595848, -2.132438, 8.3176]]}, "relaxed": {"symbols": ["Pd", "Pd", "S", "S", "S", "S"], "cell": [[5.40475, 0.0, 0.0], [0.0, 5.522563, 0.0], [0.0, 0.0, 15.2937]], "positions": [[0.0, 0.0, 7.64685], [2.702375, 2.761282, 7.64685], [2.150235, 4.914822, 7.0], [3.254515, 0.607741, 8.2937], [0.55214, 2.15354, 7.0], [4.85261, 3.369023, 8.2937]]}}, "second": {"name": "WSeTe", "formula": "WTeSe", "structure_type": "trigonal prisms, like MoS₂", "edges_against_the_facing_vacuum_eV": {"r2SCAN": {"valence": -4.731, "conduction": -3.255}, "HSE06": {"valence": -4.903, "conduction": -3.104}, "HSE06_with_spin_orbit_shift": {"valence": -4.648, "conduction": -3.154}}, "edges_in_this_cell's_zone": ["K", "K"], "gap_eV": 1.493, "least_direct_gap_eV": 1.493, "vacuum_rise_from_far_to_facing_side_eV": -0.772, "before_relaxing": {"symbols": ["Se", "W", "Te"], "cell": [[3.3667, 0.0, 0.0], [-1.68335, 2.915648, 0.0], [0.0, 0.0, 17.626594]], "positions": [[-0.0, 1.943765, 7.0], [0.0, 0.0, 8.681272], [-0.0, 1.943765, 10.626594]]}, "relaxed": {"symbols": ["Se", "W", "Te"], "cell": [[3.420132, 0.0, 0.0], [-1.710066, 2.961921, 0.0], [0.0, 0.0, 17.471381]], "positions": [[-0.0, 1.974614, 7.0], [-0.0, 0.0, 8.614194], [-0.0, 1.974614, 10.471381]]}}, "alignment": "type II, with electrons in PdS₂ and holes in WSeTe, 0.74 eV apart", "barriers_from_first_into_second_eV": {"electron": 0.756, "hole": -1.477}, "stack": {"principal_strains": [[0.0109, -0.0017], [0.0017, -0.0105]], "spacing_A": 3.503, "rigid_binding_meV_per_A2": 16.97, "rise_of_second_sheet_by_the_dipole_eV": -0.087, "before_relaxing": {"symbols": ["Pd", "Pd", "S", "S", "S", "S", "Pd", "Pd", "S", "S", "S", "S", "Pd", "Pd", "S", "S", "S", "S", "Pd", "Pd", "S", "S", "S", "S", "Pd", "Pd", "S", "S", "S", "S", "Se", "W", "Te", "Se", "W", "Te", "Se", "W", "Te", "Se", "W", "Te", "Se", "W", "Te", "Se", "W", "Te", "Se", "W", "Te", "Se", "W", "Te", "Se", "W", "Te", "Se", "W", "Te", "Se", "W", "Te", "Se", "W", "Te", "Se", "W", "Te", "Se", "W", "Te", "Se", "W", "Te"], "cell": [[12.235378, 0.0, 0.0], [0.344224, 12.309226, 0.0], [0.0, 0.0, 22.257081]], "positions": [[9.994836, 7.385535, 7.64685], [6.2898, 6.154612, 7.64685], [5.774809, 3.983107, 7.0], [6.804793, 8.326119, 8.2937], [8.493954, 5.717025, 7.0], [4.085647, 6.5922, 8.2937], [7.410071, 2.461845, 7.64685], [3.705035, 1.230922, 7.64685], [3.534267, 11.368642, 7.0], [4.220028, 3.402429, 8.2937], [5.909189, 0.793335, 7.0], [1.500882, 1.66851, 8.2937], [5.16953, 9.84738, 7.64685], [1.464494, 8.616457, 7.64685], [0.949502, 6.444952, 7.0], [1.979486, 10.787964, 8.2937], [3.668648, 8.178871, 7.0], [11.495718, 9.054045, 8.2937], [2.584765, 4.92369, 7.64685], [11.115107, 3.692767, 7.64685], [10.600115, 1.521262, 7.0], [11.630099, 5.864274, 8.2937], [1.083883, 3.25518, 7.0], [8.910953, 4.130355, 8.2937], [0.0, 0.0, 7.64685], [8.874565, 11.078303, 7.64685], [8.359574, 8.906797, 7.0], [9.045334, 0.940584, 8.2937], [11.078719, 10.640716, 7.0], [6.670412, 11.51589, 8.2937], [10.094134, 9.743842, 15.257081], [9.603886, 11.658611, 13.642887], [10.094134, 9.743842, 11.7857], [12.472365, 7.281997, 15.257081], [11.982116, 9.196765, 13.642887], [12.472365, 7.281997, 11.7857], [6.808419, 8.923227, 15.257081], [6.31817, 10.837996, 13.642887], [6.808419, 8.923227, 11.7857], [9.18665, 6.461382, 15.257081], [8.696401, 8.37615, 13.642887], [9.18665, 6.461382, 11.7857], [11.56488, 3.999537, 15.257081], [11.074632, 5.914305, 13.642887], [11.56488, 3.999537, 11.7857], [3.522703, 8.102612, 15.257081], [3.032455, 10.01738, 13.642887], [3.522703, 8.102612, 11.7857], [5.900934, 5.640767, 15.257081], [5.410685, 7.555535, 13.642887], [5.900934, 5.640767, 11.7857], [8.279165, 3.178922, 15.257081], [7.788916, 5.09369, 13.642887], [8.279165, 3.178922, 11.7857], [10.657395, 0.717077, 15.257081], [10.167147, 2.631845, 13.642887], [10.657395, 0.717077, 11.7857], [2.615218, 4.820152, 15.257081], [2.12497, 6.73492, 13.642887], [2.615218, 4.820152, 11.7857], [4.993449, 2.358307, 15.257081], [4.5032, 4.273075, 13.642887], [4.993449, 2.358307, 11.7857], [7.715904, 12.205687, 15.257081], [6.881431, 1.81123, 13.642887], [7.715904, 12.205687, 11.7857], [1.707733, 1.537692, 15.257081], [1.217485, 3.45246, 13.642887], [1.707733, 1.537692, 11.7857], [4.430188, 11.385072, 15.257081], [3.595716, 0.990615, 13.642887], [4.430188, 11.385072, 11.7857], [1.144472, 10.564457, 15.257081], [0.31, 0.17, 13.642887], [1.144472, 10.564457, 11.7857]]}, "relaxed": {"symbols": ["Pd", "Pd", "S", "S", "S", "S", "Pd", "Pd", "S", "S", "S", "S", "Pd", "Pd", "S", "S", "S", "S", "Pd", "Pd", "S", "S", "S", "S", "Pd", "Pd", "S", "S", "S", "S", "Se", "W", "Te", "Se", "W", "Te", "Se", "W", "Te", "Se", "W", "Te", "Se", "W", "Te", "Se", "W", "Te", "Se", "W", "Te", "Se", "W", "Te", "Se", "W", "Te", "Se", "W", "Te", "Se", "W", "Te", "Se", "W", "Te", "Se", "W", "Te", "Se", "W", "Te", "Se", "W", "Te"], "cell": [[12.235378, 0.0, 0.0], [0.344224, 12.309226, 0.0], [0.0, 0.0, 22.288637]], "positions": [[9.990702, 7.387176, 7.677788], [6.293989, 6.145958, 7.658346], [5.77941, 3.979654, 7.020253], [6.806981, 8.315951, 8.26601], [8.494446, 5.729994, 7.011914], [4.092361, 6.579537, 8.288144], [7.405801, 2.460138, 7.682985], [3.706053, 1.232113, 7.673548], [3.541484, 11.375685, 7.014194], [4.21445, 3.4086, 8.291624], [5.905744, 0.804465, 7.039212], [1.498082, 1.6729, 8.266281], [5.165563, 9.843453, 7.664273], [1.468471, 8.615544, 7.686284], [0.94789, 6.453021, 7.031856], [1.995152, 10.792869, 8.303059], [3.660159, 8.189322, 7.030918], [11.50537, 9.041153, 8.311395], [2.576353, 4.925369, 7.668379], [11.112965, 3.687546, 7.67105], [10.598305, 1.517837, 7.033979], [11.622466, 5.858584, 8.298656], [1.073463, 3.276279, 7.0], [8.911354, 4.13228, 8.291641], [12.576774, 12.30801, 7.681207], [8.877003, 11.071368, 7.684905], [8.372269, 8.911971, 7.01006], [9.040494, 0.93621, 8.313989], [11.077743, 10.648776, 7.047316], [6.668011, 11.49421, 8.291582], [10.091963, 9.742695, 15.284079], [9.607002, 11.656238, 13.666609], [10.086861, 9.75035, 11.7929], [0.236608, 7.279014, 15.271664], [11.974541, 9.193134, 13.66193], [0.239323, 7.291471, 11.78852], [6.805529, 8.922324, 15.275886], [6.311649, 10.843371, 13.665909], [6.806772, 8.93775, 11.810151], [9.188746, 6.459226, 15.272142], [8.698072, 8.371314, 13.659243], [9.186327, 6.466499, 11.777659], [11.564266, 4.005253, 15.274649], [11.072035, 5.909371, 13.646507], [11.566007, 3.992702, 11.786101], [3.523131, 8.103914, 15.275383], [3.032, 10.016238, 13.659195], [3.520955, 8.115471, 11.785327], [5.902982, 5.641103, 15.270577], [5.404659, 7.549041, 13.652859], [5.902723, 5.639962, 11.779083], [8.283664, 3.187546, 15.280033], [7.789359, 5.09195, 13.649629], [8.276149, 3.168811, 11.801505], [10.656128, 0.722225, 15.287902], [10.169296, 2.626587, 13.65947], [10.669076, 0.714579, 11.795731], [2.61842, 4.825144, 15.272008], [2.12653, 6.735059, 13.651067], [2.612631, 4.818503, 11.785777], [4.994037, 2.36543, 15.285169], [4.505069, 4.268785, 13.650877], [5.000072, 2.346629, 11.801619], [7.718847, 12.205641, 15.288637], [6.882607, 1.806724, 13.67288], [7.723191, 12.212915, 11.806558], [1.709529, 1.543077, 15.28689], [1.215682, 3.451153, 13.66012], [1.715207, 1.529118, 11.819131], [4.42781, 11.38223, 15.287786], [3.600353, 0.980888, 13.671987], [4.428407, 11.390273, 11.787344], [1.144444, 10.560491, 15.284405], [0.306474, 0.165335, 13.674242], [1.133041, 10.567527, 11.806333]]}}, "run_times": ["r²SCAN+rVV10 relaxation of a free sheet in VASP, on 6×6 k-points (6 atoms): 737 s on 16 vCPUs (Intel Xeon).", "r²SCAN and HSE06 bands of a free sheet in VASP, on 10×8 k-points (6 atoms): 448 s on 16 vCPUs (Intel Xeon).", "r²SCAN bands of a free sheet with spin–orbit coupling in VASP, on 20×16 k-points (6 atoms): 824 s on 16 vCPUs (Intel Xeon).", "r²SCAN+rVV10 relaxation of a free sheet in VASP, on 9×9 k-points (3 atoms): 325 s on 16 vCPUs (Intel Xeon).", "r²SCAN and HSE06 bands of a free sheet in VASP, on 18×18 k-points (3 atoms): 241 s on 16 vCPUs (Intel Xeon).", "r²SCAN bands of a free sheet with spin–orbit coupling in VASP, on 36×36 k-points (3 atoms): 333 s on 16 vCPUs (AMD EPYC).", "r²SCAN+rVV10 search for the stack's spacing in VASP, on 2×2 k-points (75 atoms): 527 s on 60 vCPUs (Intel Xeon).", "r²SCAN+rVV10 relaxation of the stack in VASP, on 2×2 k-points, 2 runs (75 atoms): 477 to 1,178 s each on 60 vCPUs (Intel Xeon).", "r²SCAN+rVV10 energy and dipole of the stack in VASP, on 2×2 k-points (75 atoms): 806 s on 60 vCPUs (AMD EPYC).", "r²SCAN+rVV10 energy and dipole of the stack's lower sheet in VASP, on 2×2 k-points (30 atoms): 185 s on 60 vCPUs (Intel Xeon).", "r²SCAN+rVV10 energy and dipole of the stack's upper sheet in VASP, on 2×2 k-points (45 atoms): 734 s on 60 vCPUs (AMD EPYC)."]}